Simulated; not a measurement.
{"material": "ScFe₂ on α-Ga₂O₃(0001)", "family": "contacts to zinc oxide and gallium oxide", "design": {"semiconductor": "alpha-Ga2O3", "face": "(0001)", "contact": "ScFe2"}, "name": "ScFe₂ on α-Ga₂O₃(0001)", "semiconductor": "alpha-Ga2O3", "semiconductor_face": "(0001)", "contact": "ScFe2", "contact_structure": "relaxed from COD 1523284", "contact_space_group": "Fd-3m", "spin": "parallel moments", "terminating_element": null, "segregated_element": null, "method": "Periodic cells of alternating semiconductor and contact, each with two interfaces and its own orientation of the contact, which takes the strain. The learned potential PET-MAD chose each cell's endings and arrangement. Our DFT code then relaxed all but the semiconductor's middle in r²SCAN (PAW, 480 eV). A barrier joins r²SCAN's Fermi level to the bulk's HSE06 band edges through the electrostatic potential in that middle, with spin–orbit coupling in the valence edge. It and the interface energy are means of the cell's two interfaces. The interface energy is against the bulk semiconductor and the strained contact, whose strain energy is the learned potential's, at the chemical potentials given, which are in the middle of any range that is left free, and against the pure element for any added atoms. That with no reservoir has each cell at the potentials that favour it least, of those that the two crystals allow. A relaxation has settled once its forces are under 0.12 eV/Å and the next step promises under 0.03 eV, or once they are under 0.35 eV/Å and two steps have gained under 0.03 eV.", "check_against_measurements": {"summary": "This method failed its comparison with measurements on such contacts. Against published electron barriers of 28 contacts on ZnO and β-Ga₂O₃, it was 0.57 eV off (root mean square), and 0.28 eV too low on average. The difference between two contacts was 0.75 eV off, which is worse than the 0.25 eV of predicting none, as it makes barriers vary with the metal far more than measured ones do. Compounds and interface energies are unchecked. That comparison came before the search was made to favour stoichiometric faces, and a rerun of most of its cases was still worse than predicting none. The calculated gaps of ZnO and β-Ga₂O₃ are only 2.50 and 4.19 eV, against a measured 3.35 (as quoted in Allen's thesis, University of Canterbury, 2008) and 4.88 (as quoted by Mock et al., Physical Review B 96, 245205, 2017), so hole barriers are probably too low. So these values are this method's, and aren't known to be a real contact's.", "properties": {}}, "notes": ["every interface is clean and at 0 K; the search lets the outer 3 to 4 Å of each crystal mix, which for a reactive metal can take up most or all of the contact, as that may be only 11 Å thick", "the search is short and can miss the lowest arrangement, and the barriers have no image lowering or band bending", "the k-mesh is shifted to leave out the zone's centre, so states at a band's very edge aren't sampled; a negative barrier means that the Fermi level lies in the band, and its size is rough", "VASP supplied the band edges' small steps from the k-mesh to the true extrema, and the spin–orbit shift", "in choosing the cells, any more or less O than a stoichiometric face has was priced at whichever end of the semiconductor's range of chemical potentials favours it least", "the learned potential has no spin; in r²SCAN the moments were set parallel and no other order was tried, though the real crystal may be antiferromagnetic or nonmagnetic"], "caution": "Some of these results are doubtful; see the notes after them.", "electron_barrier_eV": -0.08, "hole_barrier_eV": 4.7, "hse06_band_gap_eV": 4.62, "interface_energy_J_per_m2": -4.25, "interface_energy_with_no_reservoir_J_per_m2": -1.64, "values_are": "means over the cells", "cells_without_a_result": 0, "barrier_standard_error_eV": 0.27, "barrier_standard_error_is": "from the 0.27 eV by which such a contact's cells usually scatter", "chemical_potentials_against_the_elements_eV": {"Ga": -2.59, "O": -1.72, "Sc": -0.27, "Fe": -0.13}, "cells": [{"contact_face": "(111)", "contact_strains_percent": [0.1, 0.1], "area_angstrom2": 43.0, "formula": "Fe26Ga39O66Sc17", "electron_barrier_eV": -0.08, "hole_barrier_eV": 4.7, "interface_energy_J_per_m2": -4.25, "k_mesh": [6, 4, 1], "largest_force_eV_per_angstrom": 0.086, "relaxation_settled": true, "thickest_mixed_layer_angstrom": 1.1, "contact_atoms": 43, "contact_atoms_over_3.6_angstrom_from_the_semiconductors": 21, "structure_from_the_learned_potential": {"lattice_angstrom": [[4.984, 0.0, 0.0], [0.0, 8.633, 0.0], [-0.029, -2.793, 36.925]], "species": ["Fe", "Fe", "Fe", "Fe", "Fe", "Fe", "Sc", "Sc", "Fe", "Fe", "Sc", "Sc", "O", "O", "O", "O", "O", "O", "Sc", "Ga", "Ga", "Ga", "O", "O", "O", "O", "O", "O", "Ga", "Ga", "Ga", "Ga", "O", "O", "O", "O", "O", "O", "Ga", "Ga", "Ga", "Ga", "O", "O", "O", "O", "O", "O", "Ga", "Ga", "Ga", "Ga", "O", "O", "O", "O", "O", "O", "Ga", "Ga", "Ga", "Ga", "O", "O", "O", "O", "O", "O", "Ga", "Ga", "Ga", "Ga", "O", "O", "O", "O", "O", "O", "Ga", "Ga", "Ga", "Ga", "O", "O", "O", "O", "O", "O", "Ga", "Ga", "Ga", "Ga", "O", "O", "O", "O", "O", "O", "Ga", "Ga", "Ga", "Ga", "O", "O", "O", "O", "O", "O", "Ga", "Ga", "Ga", "Ga", "O", "O", "O", "O", "O", "O", "Sc", "Sc", "Fe", "Fe", "Sc", "Sc", "Fe", "Fe", "Fe", "Fe", "Fe", "Fe", "Sc", "Sc", "Fe", "Fe", "Sc", "Sc", "Fe", "Fe", "Fe", "Fe", "Fe", "Fe", "Sc", "Sc", "Fe", "Fe", "Sc", "Sc"], "cartesian_positions_angstrom": [[1.141, 0.576, -14.708], [3.849, 0.644, -14.705], [0.018, 7.162, -14.68], [2.511, 2.874, -14.673], [1.364, 4.968, -14.65], [3.654, 4.921, -14.63], [2.523, 7.13, -13.11], [0.008, 2.864, -13.095], [2.413, 1.29, -13.117], [4.97, 5.657, -13.02], [0.027, 8.572, -12.26], [2.524, 4.288, -12.172], [0.942, 1.63, -11.629], [3.132, 8.567, -11.574], [3.427, 5.953, -11.431], [1.039, 7.044, -11.382], [0.673, 4.311, -11.395], [3.621, 2.828, -11.354], [2.516, 1.446, -10.344], [0.02, 5.792, -10.297], [2.49, 7.168, -9.959], [4.968, 2.971, -9.9], [4.21, 7.136, -9.105], [1.544, 5.763, -9.05], [1.692, 2.843, -9.061], [4.204, 4.486, -9.027], [1.732, 0.062, -9.034], [4.119, 1.462, -9.031], [0.021, 8.632, -8.147], [2.478, 4.338, -8.132], [4.979, 5.751, -7.499], [2.509, 1.432, -7.48], [3.264, 3.016, -6.797], [3.236, 5.643, -6.779], [3.483, 8.618, -6.783], [0.759, 7.321, -6.782], [0.768, 1.316, -6.775], [0.979, 4.312, -6.766], [0.004, 2.876, -5.896], [2.489, 7.196, -5.894], [4.984, -0.004, -5.289], [2.491, 4.32, -5.282], [1.744, 8.511, -4.53], [4.217, 1.57, -4.534], [1.518, 2.868, -4.527], [4.235, 4.194, -4.529], [1.726, 5.889, -4.523], [4.007, 7.184, -4.526], [2.492, 1.439, -3.657], [0.0, 5.755, -3.657], [0.0, 2.878, -3.064], [2.492, 7.194, -3.064], [0.757, 4.445, -2.24], [3.249, 2.75, -2.24], [0.979, 1.439, -2.24], [3.249, 0.128, -2.24], [0.757, 7.066, -2.24], [3.471, 5.755, -2.24], [2.492, 4.316, -1.417], [0.0, 0.0, -1.417], [2.492, 1.439, -0.823], [0.0, 5.755, -0.823], [4.228, 1.311, 0.0], [1.736, 3.006, 0.0], [4.005, 4.316, 0.0], [1.736, 5.627, 0.0], [4.228, 7.322, 0.0], [1.513, 8.633, 0.0], [0.0, 2.878, 0.823], [2.492, 7.194, 0.823], [2.492, 4.316, 1.417], [4.984, 8.633, 1.417], [3.249, 5.884, 2.24], [0.757, 4.188, 2.24], [3.471, 2.878, 2.24], [0.757, 1.567, 2.24], [3.249, 8.505, 2.24], [0.979, 7.194, 2.24], [0.0, 5.755, 3.064], [2.492, 1.439, 3.064], [0.0, 2.878, 3.657], [2.492, 7.194, 3.657], [1.726, 2.746, 4.528], [4.237, 4.439, 4.53], [1.518, 5.765, 4.529], [4.218, 7.063, 4.528], [1.744, 0.122, 4.529], [4.01, 1.449, 4.529], [2.493, 4.316, 5.287], [4.985, 8.633, 5.286], [0.002, 5.756, 5.893], [2.493, 1.44, 5.893], [0.748, 7.319, 6.78], [3.24, 3.002, 6.78], [0.769, 1.306, 6.783], [3.261, 5.622, 6.783], [3.474, 0.011, 6.781], [0.982, 4.328, 6.781], [2.493, 7.195, 7.488], [4.985, 2.879, 7.489], [0.004, 0.001, 8.142], [2.496, 4.317, 8.142], [1.72, 8.535, 9.049], [4.212, 4.218, 9.049], [4.217, 1.536, 9.051], [1.725, 5.853, 9.051], [1.561, 2.882, 9.056], [4.053, 7.198, 9.056], [2.499, 1.438, 9.932], [0.007, 5.754, 9.931], [0.008, 2.879, 10.259], [2.5, 7.196, 10.258], [3.099, 0.051, 11.375], [0.606, 4.368, 11.375], [3.484, 5.931, 11.379], [0.992, 1.615, 11.38], [3.409, 2.658, 11.388], [0.916, 6.975, 11.388], [2.494, 4.317, 12.099], [4.986, 8.634, 12.1], [4.977, 2.868, 12.972], [2.485, 7.185, 12.971], [2.492, 1.44, 13.03], [4.984, 5.757, 13.029], [4.964, 1.334, 14.567], [2.471, 5.65, 14.565], [3.665, 3.665, 14.57], [1.329, 3.638, 14.571], [1.173, 7.982, 14.569], [3.82, 7.956, 14.571], [4.972, 5.76, 16.023], [2.479, 1.445, 16.027], [4.971, 8.634, 16.656], [2.48, 4.316, 16.657], [2.48, 7.202, 16.938], [4.972, 2.884, 16.944], [1.233, 0.734, 18.42], [3.725, 5.042, 18.408], [3.73, 0.736, 18.42], [1.236, 5.044, 18.41], [4.975, 7.19, 18.406], [2.483, 2.866, 18.417], [2.485, 7.208, 19.878], [4.975, 2.89, 19.895], [2.481, 1.434, 20.211], [4.976, 5.758, 20.184], [4.977, 8.658, 20.807], [2.49, 4.326, 20.799]]}, "structure_relaxed_in_r2scan": {"lattice_angstrom": [[4.984, 0.0, 0.0], [0.0, 8.633, 0.0], [-0.011, -2.854, 37.674]], "species": ["Fe", "Fe", "Fe", "Fe", "Fe", "Fe", "Sc", "Sc", "Fe", "Fe", "Sc", "Sc", "O", "O", "O", "O", "O", "O", "Sc", "Ga", "Ga", "Ga", "O", "O", "O", "O", "O", "O", "Ga", "Ga", "Ga", "Ga", "O", "O", "O", "O", "O", "O", "Ga", "Ga", "Ga", "Ga", "O", "O", "O", "O", "O", "O", "Ga", "Ga", "Ga", "Ga", "O", "O", "O", "O", "O", "O", "Ga", "Ga", "Ga", "Ga", "O", "O", "O", "O", "O", "O", "Ga", "Ga", "Ga", "Ga", "O", "O", "O", "O", "O", "O", "Ga", "Ga", "Ga", "Ga", "O", "O", "O", "O", "O", "O", "Ga", "Ga", "Ga", "Ga", "O", "O", "O", "O", "O", "O", "Ga", "Ga", "Ga", "Ga", "O", "O", "O", "O", "O", "O", "Ga", "Ga", "Ga", "Ga", "O", "O", "O", "O", "O", "O", "Sc", "Sc", "Fe", "Fe", "Sc", "Sc", "Fe", "Fe", "Fe", "Fe", "Fe", "Fe", "Sc", "Sc", "Fe", "Fe", "Sc", "Sc", "Fe", "Fe", "Fe", "Fe", "Fe", "Fe", "Sc", "Sc", "Fe", "Fe", "Sc", "Sc"], "cartesian_positions_angstrom": [[1.254, 0.686, -14.83], [3.766, 0.706, -14.824], [-0.003, 7.186, -14.808], [2.485, 2.877, -14.822], [1.268, 5.024, -14.802], [3.742, 5.007, -14.806], [2.513, 7.173, -13.14], [-0.005, 2.869, -13.149], [2.498, 1.414, -12.913], [4.994, 5.741, -12.882], [0.014, 8.613, -12.302], [2.489, 4.317, -12.265], [0.842, 1.652, -11.442], [3.154, 8.511, -11.429], [3.367, 5.914, -11.317], [0.967, 7.066, -11.316], [0.681, 4.281, -11.292], [3.513, 2.796, -11.396], [2.502, 1.427, -10.292], [-0.004, 5.766, -10.256], [2.488, 7.157, -9.991], [4.995, 2.917, -9.986], [4.199, 7.089, -8.998], [1.524, 5.773, -8.974], [1.686, 2.795, -8.944], [4.214, 4.425, -8.985], [1.74, 0.038, -8.946], [4.105, 1.469, -8.961], [0.012, 8.623, -8.144], [2.483, 4.33, -8.147], [4.981, 5.75, -7.518], [2.497, 1.442, -7.503], [3.25, 3.012, -6.725], [3.245, 5.627, -6.727], [3.479, 8.636, -6.724], [0.745, 7.316, -6.713], [0.772, 1.3, -6.703], [0.978, 4.325, -6.708], [0.003, 2.876, -5.905], [2.49, 7.195, -5.906], [4.986, -0.002, -5.297], [2.492, 4.318, -5.298], [1.739, 8.503, -4.482], [4.226, 1.566, -4.483], [1.514, 2.879, -4.48], [4.228, 4.189, -4.482], [1.735, 5.886, -4.481], [4.004, 7.193, -4.483], [2.492, 1.439, -3.657], [0.0, 5.755, -3.657], [0.0, 2.878, -3.064], [2.492, 7.194, -3.064], [0.757, 4.445, -2.24], [3.249, 2.75, -2.24], [0.979, 1.439, -2.24], [3.249, 0.128, -2.24], [0.757, 7.066, -2.24], [3.471, 5.755, -2.24], [2.492, 4.316, -1.417], [0.0, 0.0, -1.417], [2.492, 1.439, -0.823], [0.0, 5.755, -0.823], [4.228, 1.311, 0.0], [1.736, 3.006, 0.0], [4.005, 4.316, 0.0], [1.736, 5.627, 0.0], [4.228, 7.322, 0.0], [1.513, 8.633, 0.0], [0.0, 2.878, 0.823], [2.492, 7.194, 0.823], [2.492, 4.316, 1.417], [4.984, 8.633, 1.417], [3.249, 5.884, 2.24], [0.757, 4.188, 2.24], [3.471, 2.878, 2.24], [0.757, 1.567, 2.24], [3.249, 8.505, 2.24], [0.979, 7.194, 2.24], [0.0, 5.755, 3.064], [2.492, 1.439, 3.064], [0.0, 2.878, 3.657], [2.492, 7.194, 3.657], [1.735, 2.751, 4.483], [4.23, 4.444, 4.485], [1.513, 5.757, 4.485], [4.227, 7.068, 4.483], [1.738, 0.127, 4.486], [4.005, 1.441, 4.485], [2.493, 4.318, 5.304], [4.985, 8.634, 5.304], [-0.001, 5.757, 5.904], [2.491, 1.441, 5.904], [0.757, 7.328, 6.723], [3.249, 3.012, 6.723], [0.752, 1.309, 6.722], [3.244, 5.624, 6.722], [3.476, 0.003, 6.723], [0.984, 4.319, 6.723], [2.494, 7.196, 7.509], [4.986, 2.88, 7.509], [0.0, 0.001, 8.158], [2.492, 4.318, 8.159], [1.737, 8.535, 8.974], [4.228, 4.218, 8.974], [4.2, 1.555, 8.972], [1.708, 5.872, 8.972], [1.539, 2.864, 8.975], [4.031, 7.181, 8.976], [2.492, 1.439, 9.965], [-0.001, 5.756, 9.965], [-0.001, 2.878, 10.231], [2.492, 7.195, 10.232], [3.14, 0.053, 11.291], [0.648, 4.369, 11.29], [3.459, 5.888, 11.29], [0.967, 1.571, 11.29], [3.368, 2.694, 11.29], [0.876, 7.011, 11.29], [2.491, 4.317, 12.21], [4.983, 8.634, 12.21], [4.984, 2.879, 12.835], [2.493, 7.196, 12.835], [2.491, 1.44, 13.08], [4.983, 5.756, 13.08], [4.97, 1.43, 14.745], [2.477, 5.747, 14.744], [3.733, 3.614, 14.746], [1.261, 3.593, 14.744], [1.241, 7.931, 14.746], [3.753, 7.91, 14.744], [4.981, 5.758, 16.253], [2.489, 1.442, 16.254], [4.982, 8.639, 16.764], [2.49, 4.322, 16.763], [2.489, 7.199, 17.281], [4.982, 2.882, 17.282], [1.244, 0.726, 18.801], [3.738, 5.042, 18.799], [3.734, 0.726, 18.802], [1.242, 5.04, 18.8], [4.982, 7.203, 18.798], [2.49, 2.887, 18.801], [2.488, 7.199, 20.317], [4.98, 2.882, 20.322], [2.489, 1.446, 20.843], [4.981, 5.755, 20.837], [4.979, 8.64, 21.347], [2.489, 4.319, 21.35]]}}], "notes_on_the_results": {"notes": ["in cell 1 one or more of the contact's atoms have at least four O neighbours, as in their oxide, which the mixed layer's thickness can miss; the barrier is that of this reacted interface", "in cell 1 the two interfaces together hold much more O than the semiconductor's formula gives, as the search could add and remove atoms; a real contact with less O to draw on could have another barrier", "at electron barriers under 0.27 eV the Fermi level is inside r²SCAN's own conduction band, whose electrons may hold the barrier up", "a negative interface energy may mean that the two crystals gain by reacting, or may come from where a free chemical potential was put in its range. The barrier is that of the arrangements found, and another search could give a different one", "the search could add or remove atoms at the chemical potentials given, as if from a reservoir, and the interface energy includes what that gained; had the two crystals been their only source, with pure elements left over, the same cells would give −1.64 J/m², or less if those elements reacted in turn"]}, "run_times": ["structure search with the learned potential PET-MAD, 2 runs (137 to 148 atoms): 509 to 778 s each on 16 vCPUs (AMD EPYC, Intel Xeon).", "r²SCAN relaxation in our DFT code (148 atoms): 2,118 s on 16 vCPUs (AMD EPYC).", "r²SCAN single point in our DFT code (148 atoms): 7,168 s on 16 vCPUs (AMD EPYC)."]}